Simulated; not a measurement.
{"formula": "Tl6TeO12", "space_group": "R-3", "property": "refractive index and optical absorption", "method": {"name": "r²SCAN by independent particles, moved to HSE06's gap, without excitons, local fields, phonons or spin–orbit coupling", "program": "dft"}, "notes": ["Optical spectrum by independent particles, in the DFT code with r²SCAN, without excitons, local fields, phonons or spin–orbit coupling. Every transition is moved up by 0.73 eV, which makes the least direct gap 0.81 eV, as in HSE06. That is also its band gap."], "caution": "Some of these results are doubtful; see the notes after them.", "structure": {"cell": {"a": 9.711, "c": 9.519}, "sites": [["Tl", "18f", 0.0445, 0.2581, 0.6509], ["Te", "3a", 0, 0, 0], ["O", "18f", 0.0226, 0.2244, 0.399], ["O", "18f", 0.0387, 0.1833, 0.8885]], "relaxed_in": "r²SCAN", "starting_structure": "a measured one from the Crystallography Open Database"}, "values": {"refractive_index_at_589_nm": null, "onset_of_direct_absorption_at_1_per_μm_eV": null}, "ground_state": {"method": "r²SCAN", "program": "dft", "energy_above_hull_meV_per_atom": 0, "magnetic_order": "none"}, "notes_on_the_results": {"notes": ["The unshifted direct gap is under 0.15 eV. The dipoles grow as one over that gap, and a shift doesn't shrink them, so the absorption near the edge can be far too high. So none of the figures in these notes is given as a value.", "The transition across r²SCAN's least direct gap, at Γ, is weak: its Kane energy 2|p|²/m is 0.18 eV, as a mean over polarisations (0.00 across c and 0.54 along c). The first one at that point whose mean Kane energy is 1 eV or more lies 1.00 eV higher.", "Averaged over polarisations, absorption reaches 1 per μm (10⁴ cm⁻¹) at 0.81 eV, which is at the band gap of 0.81 eV, and 10 per μm at 2.51 eV. At 589 nm (2.10 eV) it is 6.5 per μm.", "Some polarisation reaches 1 per μm at 0.81 eV, and at 1.19 eV all of them do, a spread of 0.38 eV. By axis, it is first reached at 1.19 eV across c and 0.81 eV along c. In between, the strongest absorption falls back to 1.6 per μm, at 1.18 eV.", "Up to 8 eV, the mean ε₂ has peaks of 0.94 at 1.4 eV and 4.7 at 6.6 eV.", "With the ions held, the mean permittivity is 6.00 in the static limit, for a long-wave index of 2.45 and a birefringence of 0.033. At 589 nm the mean refractive index is 2.55 (2.58 across c and 2.50 along c), with a birefringence of 0.073. That photon's energy lies above the direct gap, so the index there is the real part of a complex one, and can change fast with the wavelength. The mean index doesn't rise from 656 nm to 486, where it is 2.60 and 2.50, so it has no Abbe number.", "Sunlight (AM1.5G) offers 54.0 mA/cm² above the band gap of 0.81 eV, of which a film 500 nm thick on a mirror, with no reflection at its front, absorbs 48.2. With only the radiative loss of a perfect absorber with that gap, the film's efficiency would be 23.1%.", "The shift exceeds the gap that it corrects, so the strength of the absorption near the edge is uncertain. With Tl, spin–orbit coupling could lower the edge by anything from almost nothing to about 1.2 eV, depending on which states form it. If p, d or f levels of Tl and Te form a band edge, spin–orbit coupling mixes them, which can brighten a weak or forbidden transition, though not one that parity forbids, and can shrink the spread between polarisations.", "The remaining notes are on the crystal's structure and ground state.", "In r²SCAN, a gap as narrow as this crystal's is often half the real one, or less."], "on_the_method": {"known_error": "Our tests don't cover a spectrum that fails its checks."}}, "run_times": {"this_property": ["HSE06 single point with band energies, 2 runs (19 atoms, 81 k-points): 47 s (bands at 3 k-points) and 49 s (bands at 4 k-points) on 16 vCPUs (AMD EPYC).", "r²SCAN single point with independent-particle optics, 2 runs (19 atoms, 250 k-points): 12 s (1 k-point for the optics, 23 empty bands) and 12 min (57 empty bands) on 16 vCPUs (AMD EPYC).", "Together these used 3.6 vCPU-hours."]}}